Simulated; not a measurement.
{"formula": "BiSbO4", "space_group": "C2/c", "property": "point defect", "of": {"defect": "Sb vacancy"}, "method": {"name": "HSE06 supercell at one k-point, with the atoms held where r²SCAN left them after a search in PBEsol, and corrected for its size", "program": "VASP 6.6.1, with our DFT code for the band gap and the permittivities, and pydefect 0.10.1 for the correction", "known_error": "This sort of defect wasn't checked systematically, but donors' levels deeper than 0.1 eV were 0.3 eV from measured ones on average, and anion vacancies' 0.5 eV."}, "notes": ["Charges from +3 to −5 were calculated, in a supercell of 60 atoms whose images lie 9.5 Å apart. There, at one mean-value k-point, away from Γ, VASP relaxed 78 defect structures with PBEsol, and then, with r²SCAN, the best at each charge that the defect held. A relaxation stops, often at its first step in the second functional, once it is predicted to gain under 4 meV more in the first or 8 meV in the second, and that gain is counted. One that runs out of steps may have up to 50 meV left. The size correction (after Kumagai and Oba) uses a static permittivity of 15 to 25 by axis.", "In such a compound of Bi, HSE06's gap may be too wide as well as too narrow, and the levels' depths err with it.", "The remaining notes are on the crystal's structure and ground state.", "With spin–orbit coupling a gap in r²SCAN is usually too narrow, so it needn't be nearer the real one than the gap without."], "caution": "Some of these results are doubtful; see the notes after them.", "values": {"host_band_gap_eV": 4.29, "stable_charges": null, "transition_levels": [{"charges": "+3/-2", "above_valence_band_eV": null, "below_conduction_band_eV": null}, {"charges": "-2/-3", "above_valence_band_eV": 2.03, "below_conduction_band_eV": 2.27}, {"charges": "-3/-5", "above_valence_band_eV": 2.89, "below_conduction_band_eV": 1.41}]}, "structure": {"cell": {"a": 12.056, "b": 4.917, "c": 5.507, "beta": 104.96}, "sites": [["Bi", "4e", 0, 0.2379, 0.25], ["Sb", "4c", 0.25, 0.25, 0], ["O", "8f", 0.0963, 0.0921, 0.9614], ["O", "8f", 0.1879, 0.4599, 0.6828]], "relaxed_in": "r²SCAN", "starting_structure": "a measured one from the Crystallography Open Database"}, "ground_state": {"method": "r²SCAN", "program": "our DFT code", "energy_above_hull_meV_per_atom": 0, "magnetic_order": "none"}, "notes_on_the_results": {"notes": ["VASP then ran HSE06 on ten of the defect's structures and on the perfect cell, with the atoms held. Those are the states that were stable in r²SCAN or might become so, and the hybrid hasn't tested any other charge. The valence-band top is the perfect cell's highest level, moved by r²SCAN's step from its k-point to the true top, and the gap of 4.3 eV is HSE06's by our DFT code. These values leave out spin–orbit coupling, which narrows the ground state's gap by 0.19 eV.", "The study in r²SCAN has these doubts. The closed shell at a charge of +1 came out unstable beside a stable open one, from whose structure it wasn't started. So a lower form or spin of it may have been missed, and its energy and levels aren't settled. The closed shell at a charge of −1 came out unstable beside a stable open one, from whose structure it wasn't started. So a lower form or spin of it may have been missed, and its energy and levels aren't settled. That charge may be the lowest in mid-gap, so the energy there isn't settled. With the Fermi level at the conduction-band bottom, Bi on Sb's site and a distant vacancy of Bi together cost 0.7 eV less, so there this vacancy may turn into such a pair. The hybrid ran only on its structures, so a level beside a charge of +1 and −1 isn't settled here either.", "As the Fermi level rises through the gap, the defect's charge seems to go from +3 to −2, then −3, then −5. (+3/−2) isn't settled, and came out 1.61 eV above the valence-band top and 2.68 eV below the conduction-band bottom. It takes more than one electron at once (negative U), and there the charge +2 lies 0.00 eV higher, +1 lies 0.10 eV higher, 0 lies 0.34 eV higher and −1 lies 0.35 eV higher. (−2/−3) lies 2.03 eV above the valence-band top and 2.27 eV below the conduction-band bottom. (−3/−5) lies 2.89 eV above the valence-band top and 1.41 eV below the conduction-band bottom. It takes more than one electron at once (negative U), and there the charge −4 lies 1.19 eV higher.", "Counting from the valence-band top, the study from r²SCAN's energies, in the same gap, has (+3/+2) at 1.56 eV; (+2/−2) at 1.58 eV; (−2/−3) at 2.09 eV; (−3/−5) at 2.80 eV. Not all of that study's levels are settled.", "At a charge of −5, its 6 nearest O (at first 1.97 to 2.00 Å away) move by up to 0.3 Å outwards. At a charge of −3, one Bi atom nearby moves 3.4 Å, into the empty site, and then has 5 O at 2.16 to 2.34 Å, and two O have formed a bond of 1.47 Å. At a charge of −2, with one unpaired electron and 68% of the atoms' spin on two O, one Bi atom nearby moves 3.4 Å, into the empty site, and then has 5 O at 2.11 to 2.40 Å, and two O have formed a bond of 1.36 Å. At a charge of +3, one O atom nearby moves 1.7 Å, and then has 2 O at 1.42 to 1.49 Å, while one other O atom moves 1.7 Å, and 6 atoms have between them formed 4 O–O bonds of 1.42 to 1.49 Å.", "At a charge of 0, HSE06 leaves a force of 1.5 eV/Å, net of any in the perfect cell, on an atom of a localised state that misses being stable by 0.34 eV, so that state might gain up to some tenths of an eV by relaxing.", "At a charge of −3 or above, the vacancy's holes can bond the anions around it in many ways. So further starting structures brought those anions together, or moved one towards the empty site. The most promising new structures, if any, were also relaxed in r²SCAN, and count where it finds them clearly lower. A still lower one isn't ruled out. At a charge of −5 the correction for the cell's size is 4.0 eV. It takes the charge as a point, and hasn't been tested here at so high a charge, so what rests on that state is less sure than usual.", "At a charge of −3 and −2 it has in effect become Bi on Sb's site beside a vacancy of Bi. No barrier to that change was calculated, so a plain vacancy may persist, with other levels. Only the nearest neighbours are listed, so longer bonds may be left out.", "The remaining notes are on the crystal's structure and ground state.", "Without spin–orbit coupling, a wide gap in r²SCAN of an oxide of Bi is typically within about 10% of the measured edge of absorption."]}, "run_times": {"this_property": ["Our DFT code, r²SCAN single point (12 atoms, 60 k-points): 7 s on 4 vCPUs (AMD EPYC).", "Our DFT code, HSE06 single point with band energies (12 atoms, 48 k-points, bands at 1 k-point): 37 s on 16 vCPUs (AMD EPYC).", "Our DFT code, r²SCAN single point with band energies (12 atoms, 120 k-points, bands at 4 k-points): 11 s on 4 vCPUs (AMD EPYC).", "Our DFT code, r²SCAN DFPT Γ-point phonons, permittivity and Born charges with their ground state (12 atoms, 60 k-points, further k-points of its own for the field's response): 15 s on 16 vCPUs (AMD EPYC).", "pydefect, finite-size charge corrections, 110 runs: 1 to 4 s each on 4 vCPUs, summing to 4.1 min.", "Its runs, timed or not, include those on the perfect crystal, and the semilocal search for the defect's structures."]}}